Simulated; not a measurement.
{"formula": "C14H14N2O", "space_group": "P-1", "property": "band gap", "method": {"name": "HSE06, without phonons or spin–orbit coupling, but for the values that name the coupling", "program": "dft", "known_error": ""}, "notes": ["HSE06's band edges were sought on its k-mesh, at points where the ground state's bands lie at or near their edges, and where its own levels pointed to a narrower gap. So a place that symmetry doesn't fix is usually taken from those bands, and is only rough.", "Coordinates of k are in the reciprocal axes of the conventional cell."], "structure": {"cell": {"a": 7.014, "b": 7.7, "c": 11.883, "alpha": 97.85, "beta": 102.45, "gamma": 115.84}, "sites": [["C", "2i", 0.1137, 0.3644, 0.4072], ["C", "2i", 0.1313, 0.7956, 0.6557], ["C", "2i", 0.1865, 0.8308, 0.7885], ["C", "2i", 0.1943, 0.9939, 0.8577], ["C", "2i", 0.2195, 0.6904, 0.8433], ["C", "2i", 0.2201, 0.525, 0.7763], ["C", "2i", 0.229, 0.0276, 0.982], ["C", "2i", 0.2513, 0.7115, 0.9666], ["C", "2i", 0.274, 0.8963, 0.1523], ["C", "2i", 0.2809, 0.3021, 0.3787], ["C", "2i", 0.2807, 0.5742, 0.0257], ["C", "2i", 0.2944, 0.1443, 0.4401], ["C", "2i", 0.3, 0.7631, 0.2095], ["C", "2i", 0.3046, 0.5982, 0.1449], ["H", "2i", 0.1408, 0.396, 0.5036], ["H", "2i", 0.1406, 0.5029, 0.3819], ["H", "2i", 0.1391, 0.0021, 0.4069], ["H", "2i", 0.1631, 0.9359, 0.6323], ["H", "2i", 0.1747, 0.1057, 0.8176], ["H", "2i", 0.2385, 0.7447, 0.6241], ["H", "2i", 0.2372, 0.248, 0.2818], ["H", "2i", 0.2702, 1.0278, 0.1938], ["H", "2i", 0.2814, 0.4469, 0.9748], ["H", "2i", 0.3161, 0.7864, 0.3037], ["H", "2i", 0.327, 0.4904, 0.1879], ["H", "2i", 0.3286, 0.1958, 0.5363], ["H", "2i", 0.4276, 0.1143, 0.4265], ["H", "2i", 0.4453, 0.434, 0.4058], ["O", "2i", 0.2421, 0.1708, 0.0497], ["N", "2i", 0.2181, 0.3876, 0.7205], ["N", "2i", 0.2515, 0.8733, 0.0331]], "relaxed_in": "r²SCAN+rVV10", "starting_structure": "a measured one from the Crystallography Open Database"}, "values": {"band_gap_eV": 2.83, "gap_type": "indirect", "valence_top_at": "zone-boundary point k = (0.5, 0, 0)", "conduction_bottom_at": "near k = (−0.42, 0.25, 0.22)", "least_direct_gap_eV": 2.87, "least_direct_gap_at": "zone-boundary point k = (0.5, 0, −0.5)", "band_gap_with_spin_orbit_eV": 2.83}, "ground_state": {"method": "r²SCAN+rVV10", "program": "dft", "energy_above_hull_meV_per_atom": 175, "band_gap_eV": 2.21, "magnetic_order": "none"}, "notes_on_the_results": {"notes": ["Spin–orbit coupling doesn't change the gap in r²SCAN on this structure, and so is taken not to change HSE06's."]}, "run_times": {"this_property": ["HSE06 single point with band energies (62 atoms, 18 k-points, bands at 7 k-points): 37 s on 32 vCPUs (Intel Xeon).", "r²SCAN single point, 2 runs (62 atoms): 11 s (18 k-points) and 14 s (90 k-points) on 16 vCPUs.", "r²SCAN single point with band energies, 2 runs (62 atoms, 18 k-points): 8 s (bands at 31 k-points) and 30 s (bands at 88 k-points) on 16 vCPUs.", "r²SCAN+SOC single point with band energies (62 atoms, 18 k-points, with a search for the band edges over many further k-points): 32 s on 16 vCPUs (Intel Xeon).", "Together these used 45 vCPU-minutes.", "Of these, the runs added for a study of the band edges with spin–orbit coupling (methods run: r²SCAN, r²SCAN+SOC) used 25 vCPU-minutes.", "A calculation may also rest on runs that weren't added for it."]}}